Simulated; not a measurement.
{"formula": "LaP5", "space_group": "P2_1/m", "property": "surface energy and band edges", "of": {"face": "(0 1 1)", "termination": "3 P, with P at 0.63 Å beneath it as cut"}, "method": {"name": "r²SCAN on a slab", "program": "dft"}, "notes": ["The cut breaks 7.8 La–P (3.13 to 3.15 Å) and 2.6 P–P (2.21 Å) bonds per nm², for the two new faces together.", "The slab is bare and stoichiometric. A learned potential (PET-OMat) chose its cut and starting positions, from which r²SCAN relaxed it."], "caution": "Some of these results are doubtful; see the notes after them.", "values": {"surface_energy_J_per_m2": null, "ionisation_energy_eV": null, "electron_affinity_eV": null}, "structure": {"cell": {"a": 5.575, "b": 9.707, "c": 10.023, "beta": 104.26}, "sites": [["La", "2e", 0.1183, 0.25, 0.473], ["La", "2e", 0.1465, 0.25, 0.9951], ["P", "2e", 0.5623, 0.25, 0.344], ["P", "2e", 0.588, 0.25, 0.8557], ["P", "4f", 0.0848, 0.5337, 0.842], ["P", "4f", 0.1293, 0.5409, 0.361], ["P", "4f", 0.444, 0.5846, 0.8089], ["P", "4f", 0.4719, 0.5933, 0.3095]], "relaxed_in": "r²SCAN", "starting_structure": "a calculated one from the Materials Project", "slab": {"atoms": 48, "thickness_A": 13.7, "surface_cell": {"a": 5.58, "b": 13.95, "gamma": 79.8}}}, "ground_state": {"method": "r²SCAN", "program": "dft", "energy_above_hull_meV_per_atom": 0, "magnetic_order": "none"}, "notes_on_the_results": {"notes": ["More than 3.5 Å below the face, neighbouring atoms move 0.6 Å against each other as the slab relaxes, so it may no longer be a piece of this crystal. So its figures are unreliable, and none is given as a value.", "The remaining notes are on the crystal's structure and ground state.", "In r²SCAN, a gap as narrow as this crystal's is often half the real one, or less."], "on_the_method": {"known_error": "None applies, since it gives no value."}}, "run_times": {"this_property": ["The learned potential PET-OMat, first guess at the structure, which DFT may not use (24 atoms): 10 s on 4 vCPUs (AMD EPYC).", "The learned potential PET-OMat, screening and relaxations of candidate slabs, 3 runs (at most 128 atoms): from 79 s (1 face) to 9.2 min (14 faces) on 16 vCPUs (AMD EPYC), summing to 13 min.", "r²SCAN relaxation in a fixed cell, 11 runs (cell with vacuum): from 38 s (48 atoms, 12 k-points, 7 steps) to 98 s (48 atoms, 8 k-points, 14 steps) on 16 vCPUs (Intel Xeon), summing to 13 min.", "r²SCAN single point, 19 runs: from 10 s (48 atoms, 6 k-points, cell with vacuum) to 91 s (72 atoms, 18 k-points, cell with vacuum) on 16 vCPUs (Intel Xeon), summing to 9.8 min.", "r²SCAN single point with band energies, 6 runs: from 14 s (24 atoms, 45 k-points, bands at 1 k-point) to 2.9 min (72 atoms, 18 k-points, bands at 18 k-points, cell with vacuum) on 16 vCPUs (Intel Xeon), summing to 12 min.", "r²SCAN single point with band energies (24 atoms, 36 k-points, bands at 1 k-point): 22 s on 4 vCPUs (Intel Xeon).", "HSE06 single point with band energies (24 atoms, 36 k-points, bands at 1 k-point): 41 s on 32 vCPUs (Intel Xeon).", "HSE06 single point, 5 runs (48 atoms, 6 k-points, cell with vacuum): 93 s to 2.6 min each on 16 vCPUs (Intel Xeon), summing to 10 min.", "Together these used 16 vCPU-hours.", "These runs were for 6 cuts of its faces together."]}}